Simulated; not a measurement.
{"formula": "CrSb", "space_group": "P6_3/mmc", "property": "electric field gradients and quadrupole couplings", "method": {"name": "r²SCAN", "program": "dft", "known_error": "In our tests on 74 crystals, none a known magnet or with a U, 83 quadrupole couplings lay typically 10% from the measured ones, but small ones can be far off, and in four salts with nearly degenerate d orbitals Fe's Mössbauer splittings were mostly 1.6 to 3 times too large."}, "notes": ["The gradients are for atoms at rest. Vzz is the tensor's principal value of largest size. A coupling is the size of eQVzz/h, for the isotope's tabulated quadrupole moment Q (Stone, IAEA, INDC(NDS)-0833, 2021).", "Spin–orbit coupling is left out, which can move the gradients at and beside Sb. In our tests it moved some heavy elements' by next to nothing, and Bi's in Bi₂Se₃ by over half.", "The gradients are those of the magnetic state, whose order, uneven filling of the orbitals or slight distortion can give a site a gradient or an asymmetry that the structure's symmetry forbids. Where it makes a site's atoms differ, the largest is given. An NQR line leaves out the hyperfine field of that order, which would split it.", "The remaining notes are on the crystal's structure and ground state.", "r²SCAN can give a metal moments that are too large, or that the real one lacks, and can choose the wrong order.", "r²SCAN's large moments on Cr made several metals' volumes over 5% too large in our tests."], "caution": "Some of these results are doubtful; see the notes after them.", "structure": {"cell": {"a": 4.171, "c": 5.541}, "sites": [["Cr", "2a", 0, 0, 0], ["Sb", "2c", "1/3", "2/3", 0.25]], "relaxed_in": "r²SCAN", "starting_structure": "a measured one from the Crystallography Open Database"}, "values": {"sites": {"Cr": {"Vzz_1e21_V_per_m2": -1.34, "asymmetry": 0.0, "isotope": "53Cr", "quadrupole_coupling_size_MHz": 4.85, "highest_NQR_line_MHz": 2.42}, "Sb": {"Vzz_1e21_V_per_m2": 7.07, "asymmetry": 0.0, "Vzz_axis": "along c", "isotope": "121Sb", "quadrupole_coupling_size_MHz": 92.8, "highest_NQR_line_MHz": 27.8}}}, "ground_state": {"method": "r²SCAN", "program": "dft", "energy_above_hull_meV_per_atom": 0, "magnetic_order": "antiferromagnetic"}, "notes_on_the_results": {"notes": ["By Löwdin's projections, Sb's p orbital along the axis of Vzz holds 1.19 electrons, and the two across it 1.25 each on average. These counts move charge from anions to cations, so they compare only between sites with like neighbours, and to about 0.03 electron. In our tests an imbalance of under 0.2 electron followed the gradient poorly.", "At Cr, a coarser mesh of k-points may change the gradient by up to a quarter, or by 0.04 × 10²¹ V/m² where it is small.", "The remaining notes are on the crystal's structure and ground state.", "Its volume ends 5% larger than in the measured structure from which it began, which is beyond the usual error."]}, "run_times": {"this_property": ["r²SCAN single point with electric field gradients, 2 runs (4 atoms, spin-polarised): 25 s (6,000 k-points) and 73 s (14,580 k-points) on 16 vCPUs (AMD EPYC).", "r²SCAN single point (4 atoms, 3,072 k-points, spin-polarised): 24 s on 16 vCPUs (AMD EPYC).", "Together these used 33 vCPU-minutes."]}}